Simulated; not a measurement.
{"formula": "CeOs4P12", "space_group": "Im-3", "property": "the elastic constants, and the bulk, shear and Young's moduli", "method": {"name": "small strains, starting from the crystal as relaxed in r²SCAN", "program": "our DFT code", "run_in": "r²SCAN", "as_run": ["Our DFT code strained the relaxed crystal, in r²SCAN."], "in_general": "The cell is strained slightly along each independent direction, its atoms are relaxed, and the elastic constants are read from the stresses, in the ground state's own method and magnetic order. The moduli are Hill's means for a dense polycrystal at 0 K. They say how a perfect crystal gives at first, and nothing of when it yields or breaks. Our DFT code, VASP or ABINIT gives the forces and stresses, and our own scripts fit the constants to them. Outside our DFT code they also relax the atoms, and they correct VASP's stress for its cutoff.", "caveats": ["A shear can turn the partly filled f orbitals, and so soften the crystal far more here than it really does, or even make it seem unstable."]}, "notes": ["Our DFT code strained the relaxed crystal, in r²SCAN.", "A shear can turn the partly filled f orbitals, and so soften the crystal far more here than it really does, or even make it seem unstable."], "values": {"bulk_modulus_in_GPa": 188, "shear_modulus_in_GPa": 131, "Young's_modulus_in_GPa": 319}, "structure": {"cell": {"a": 8.09}, "sites": [["Ce", "2a", 0, 0, 0], ["Os", "8c", 0.25, 0.25, 0.25], ["P", "24g", 0, 0.1432, 0.3557]], "relaxed_in": "r²SCAN", "starting_structure": "a calculated one from the Materials Project"}, "notes_on_the_results": {"notes": ["Elastic constants in GPa (atoms relaxed under strains of about 1%): C₁₁ = 367, C₁₂ = 98.9, C₄₄ = 129.", "A polycrystal, by Hill's mean: bulk modulus 188 GPa, shear modulus 131 GPa, Young's modulus 319 GPa, Poisson's ratio 0.22."]}, "run_times": {"this_calculation": ["Our DFT code, r²SCAN relaxation in a fixed cell for the elastic constants, 3 runs (34 atoms, 9×9×9 k-mesh, spin-polarised): from 1.7 min (1 step) to 46 min (4 steps) on 16 vCPUs (AMD EPYC), summing to 80 min."]}}